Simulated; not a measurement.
{"formula": "Rh2TiSn", "space_group": "I4/mmm", "property": "relaxed structure and ground state", "method": {"name": "optB86b-vdW", "program": "VASP 6.6.1", "in_general": "The crystal is relaxed with density functional theory in VASP, a plane-wave PAW code, using optB86b-vdW, a nonlocal van der Waals functional, with spin. DFT starts from a learned potential's guess (PET-MAD or PET-OMat) where that lies near the starting structure, and from the starting structure too where the guess goes far. A few collinear magnetic orders are tried wherever a moment survives, and the relaxation keeps the starting symmetry unless such an order lowers it. All this is at 0 K, for perfectly ordered crystals, without zero-point energy, spin–orbit coupling or a Hubbard U. VASP gives the energies, forces and stresses, and our own optimiser moves the atoms and the cell, with the stress corrected for the finite cutoff."}, "structure": {"cell": {"a": 4.114, "c": 7.338}, "sites": [["Rh", "4d", 0, 0.5, 0.25], ["Ti", "2a", 0, 0, 0], ["Sn", "2b", 0, 0, 0.5]], "relaxed_in": "optB86b-vdW", "starting_structure": "a calculated one from the Open Quantum Materials Database", "before_relaxation": {"space_group": "I4/mmm", "cell": {"a": 4.146, "c": 7.364}, "sites": [["Rh", "4d", 0, 0.5, 0.25], ["Ti", "2a", 0, 0, 0], ["Sn", "2b", 0, 0, 0.5]]}}, "values": {"volume_Å3_per_atom": 15.52, "density_g_per_cm3": 9.96, "formation_energy_eV_per_atom": -0.736, "band_gap_eV": 0.0, "magnetic_order": "none"}, "notes_on_the_results": {"notes": ["Relaxed Rh₂TiSn: space group I4/mmm, 4 atoms in the primitive cell, 15.52 Å³ per atom, 9.96 g/cm³", "Neighbours: Rh has 4 Ti at 2.76 Å, 4 Sn at 2.76 Å and 4 Rh at 2.91 Å [cuboctahedron]. Ti has 8 Rh at 2.76 Å and 4 Sn at 2.91 Å [cuboctahedron]. Sn has 8 Rh at 2.76 Å and 4 Ti at 2.91 Å [cuboctahedron].", "Formation energy: −0.736 eV per atom, from fcc Rh (space group Fm-3m), ω-Ti (space group P6/mmm; optB86b-vdW puts this form 11 meV per atom lower than hcp Ti) and white Sn (space group I4_1/amd; optB86b-vdW puts this form 23 meV per atom lower than grey Sn).", "Magnetism: no moments. No lower state came from starting with parallel spins.", "Band gap (optB86b-vdW): none, so it is a metal. The density of states at the Fermi level, averaged over about 0.1 eV, is 0.50 per eV per atom."]}, "run_times": {"this_calculation": ["The learned potential PET-MAD, first guess at the structure, which DFT may not use (4 atoms): 10 s on 4 vCPUs (Intel Xeon).", "VASP, optB86b-vdW single point, 3 runs (4 atoms, light settings): from 26 s (432 k-points) to 61 s (432 k-points, spin-polarised) on 16 vCPUs, summing to 1.9 min.", "The learned potential PET-OMat, finite-difference Hessian to precondition DFT's relaxation, 2 runs (4 atoms): 7 to 8 s each on 4 vCPUs (Intel Xeon).", "VASP, optB86b-vdW relaxation, 2 runs (4 atoms): 2.1 min (7×7×7 k-mesh, 3 steps) and 4.1 min (2,025 k-points, 4 steps) on 16 vCPUs.", "VASP, optB86b-vdW single point with band energies (4 atoms, 800 k-points, bands at 199 k-points): 62 s on 16 vCPUs (AMD EPYC).", "Together these used 2.5 vCPU-hours."]}}